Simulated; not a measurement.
{"formula": "GeSi", "crystal": "ordered SiGe", "space_group": "F-43m", "property": "how much a point defect lowers the lattice thermal conductivity", "of": {"defect": "Ru on Si's site", "site": "4c (0.25, 0.25, 0.25)", "charge": 0, "unpaired_electrons": 0, "guest's_distance_from_that_site_in_r²SCAN_Å": 0.0, "masses_amu": {"Ru": 101.1, "Si": 28.1}, "1e20_per_cm3_as_percent_of_the_atoms": 0.21}, "series": ["Defects on Si's site in ordered SiGe, at a charge of 0, as scatterers of heat", "Ru on Si's site in ordered SiGe, at each charge, as a scatterer of heat", "Ru on Si's site in different crystals, at a charge of 0, as a scatterer of heat"], "method": {"programs": "VASP 6.6.1 for the forces, phono3py 4.13 for three-phonon scattering and the Boltzmann equation, FourPhonon 1.3 for four-phonon scattering, and our own scripts for the sum over the three lowest branches, isotope scattering (by Tamura's formula), relaxations, force constants and T-matrix", "steps": ["The defect's spin and starting structure were taken from a separate search of ours in VASP, among several structures. By that search's energies in r²SCAN, set against HSE06's band edges, this is its stable charge for Fermi levels from 0 to 1.04 eV above the valence-band top, in a gap of 1.09 eV.", "It was relaxed in r²SCAN in supercells of 64 and 216 sites, and from r²SCAN's structure in HSE06 and in PBEsol in 64, each at that method's own lattice constants. Since one k-point can distort a defect in the small supercell, r²SCAN relaxed it there with 4 symmetric ones, and the force that one alone then leaves was taken out of the other two methods' relaxations. Its distances and stretching constants are given for the large supercell in r²SCAN, and for the small one in the other two.", "In each of those, force constants were calculated for the guest and its first neighbours, and for any far-moved or spin-bearing atoms and their neighbours, by moves of ±0.02 Å, with symmetry used for equivalent atoms. In r²SCAN's small supercell that was done for the nearest 17 atoms, out to about the second neighbours, and every method takes the outer ones' part from there. HSE06 and PBEsol take the change from the small supercell to the large one from r²SCAN. Further out, to about 11 Å, the change in the force constants comes from the defect's strain and the pure crystal's third-order constants.", "Each phonon's rate of scattering is the T-matrix's, which holds to all orders for one defect in an endless crystal (after Mingo and others, 2010). It's averaged over the defect's orientations, multiplied by the concentration, and added to the phonon's other rates. A rate that is given for a frequency is a weighted mean over the phonons within about 12% of it, each scaled to it as the fourth power (or within about 20% and as the square, for the pure crystal's). So near a sharp resonance it can be far from the rate at that very frequency. Mass and bonds interfere, so their separate parts don't add up to the whole. A resonance here is a frequency at which one scattering channel's phase shift rises through an odd multiple of π/2, where that channel scatters as strongly as it can. It may be sharp or very broad, and is counted only if the shift goes on by at least 0.1π before it falls back. The shifts are found with the crystal's spectrum smoothed over about 0.2% of its highest frequency, so a resonance that needs a sharper feature of that spectrum, such as a flat band's edge, isn't counted. In 200 tests on coarser grids of frequencies and wavevectors, 96% gave the same result within 3%. In the others the lowest resonance moved by up to 60%, or was found on only one grid.", "The pure crystal was relaxed in each method, at 0 K and with no thermal expansion. HSE06's was relaxed in r²SCAN with the hybrid's change in the forces and stress added, as found in a supercell of 64 atoms.", "Its harmonic force constants come from moving each atom by ±0.02 Å, in r²SCAN in a supercell of 216 atoms. HSE06's and PBEsol's are those, plus the method's own difference from r²SCAN in 64 atoms. Each supercell has one k-point, away from Γ, and a cutoff of 420 eV. The host's Ge has its d shell in the PAW core. The dipoles' long-range part has VASP's Born charges in PBEsol, and the electronic permittivity in r²SCAN from our DFT code.", "Its third- and fourth-order constants were fitted to the forces in small, randomly shaken supercells, in r²SCAN and in PBEsol. HSE06 has no fit of its own. It takes r²SCAN's, with the third order multiplied by 1.01, the ratio of the two methods' cubic forces in one shaken supercell.", "The conductivity is the lattice's alone, with three-phonon, four-phonon and natural isotope scattering, and is a mean over directions unless one is named. Relaxation times were summed over a mesh of 29,791 wavevectors, except in the three lowest branches, which our own script summed over 6,000 distinct ones that crowd towards Γ. There the three- and four-phonon rates are interpolated, with the three-phonon ones near Γ calculated on meshes two and four times as fine. For longer waves than were calculated, both are taken to fall as the square of the frequency. What the full solution of the Boltzmann equation adds to the relaxation times' result was taken from a mesh of 9,261 wavevectors, and the tunnelling between branches was added."], "known_error": "This method missed our pass mark against measurements at 300 K. For 11 impurities that give few free carriers, r²SCAN's added thermal resistivity is typically off by a factor of 1.6, either way, where the mark was 1.5. The worst three are off by 2.5 to 3, and the conductivity itself typically by 22%. Of 21 pairs of their samples that differ clearly, 15 are in the right order. A twelfth impurity gave no result. The change in the force constants is cut off beyond the nearest atoms, in every method alike. Against r²SCAN's own forces for a frozen sound wave, on ten dopants, that put the bonds' part of the scattering off by about 10% in the middle of the acoustic band, and by a typical factor of 1.5 (2.7 at worst) at the lowest frequencies tested, either way. Against published calculations of 12 defects, r²SCAN's added resistivity is within 40% for nine. For three shallow dopants it's about two to four times smaller than theirs, which we haven't explained."}, "results": {"r²SCAN": {"mean_conductivity_at_300_K_W_per_m_K": {"pure": 128, "1e17 per cm³": 127, "1e18 per cm³": 124, "1e19 per cm³": 102, "1e20 per cm³": 56.9, "1e21 per cm³": 23.6}, "defects_per_cm3_that_lower_it_by": {"a tenth": 3.7e+18, "half": 7e+19}, "with_1e20_defects_per_cm3": {"fall_at_300_K_percent": 56, "added_thermal_resistivity_at_300_K_m_K_per_kW": 9.8, "conductivity_at_300_K_with_part_of_the_scattering_W_per_m_K": {"the change of mass alone": 68.5, "the change of the bonds alone": 93.4}, "other_conductivities_W_per_m_K": {"at 200 K": {"pure": 194, "with_defects": 81.1}, "at 400 K": {"pure": 95.0, "with_defects": 45.6}, "at 600 K": {"pure": 61.1, "with_defects": 33.6}, "with boundaries that limit free paths to 20 nm, at 300 K": {"pure": 10.5, "with_defects": 8.12}, "with boundaries that limit free paths to 100 nm, at 300 K": {"pure": 29.5, "with_defects": 17.0}, "with boundaries that limit free paths to 1000 nm, at 300 K": {"pure": 73.1, "with_defects": 31.5}}, "below_which_half_of_the_heat_is_carried_by_relaxation_times_at_300_K": {"frequency_THz": {"pure": 2.1}, "free_path_nm": {"pure": 780}}, "mean_scattering_rates_of_phonons_at_300_K_per_ns": {"0.5 THz": {"by_the_defects": 0.014, "by_their_mass_alone": 0.01, "by_their_bonds_alone": 0.0032, "in_the_pure_crystal": 0.74}, "1 THz": {"by_the_defects": 0.26, "by_their_mass_alone": 0.19, "by_their_bonds_alone": 0.051, "in_the_pure_crystal": 1.9}, "1.5 THz": {"by_the_defects": 2.1, "by_their_mass_alone": 1.4, "by_their_bonds_alone": 0.28, "in_the_pure_crystal": 2.6}, "2 THz": {"by_the_defects": 25, "by_their_mass_alone": 9.1, "by_their_bonds_alone": 1.2, "in_the_pure_crystal": 4.0}, "3 THz": {"by_the_defects": 70, "by_their_mass_alone": 44, "by_their_bonds_alone": 46, "in_the_pure_crystal": 22}, "4 THz": {"by_the_defects": 54, "by_their_mass_alone": 20, "by_their_bonds_alone": 43, "in_the_pure_crystal": 33}}}, "lowest_resonance": {"frequency_THz": 2.4}, "the_guest's_neighbours": [{"to": "4 Ge", "distance_Å": 2.38, "stretching_constant_eV_per_Å2": 9.9}], "Si's_neighbours_in_the_pure_crystal": [{"to": "4 Ge", "distance_Å": 2.4, "stretching_constant_eV_per_Å2": 7.3}], "principal_stiffnesses_against_moving_that_atom_alone_eV_per_Å2": {"Ru": [17.0, 17.0, 17.0], "Si in the pure crystal": [13.1, 13.1, 13.1]}}, "HSE06": {"mean_conductivity_at_300_K_W_per_m_K": {"pure": 133, "1e17 per cm³": 133, "1e18 per cm³": 128, "1e19 per cm³": 106, "1e20 per cm³": 59.5, "1e21 per cm³": 25.2}, "defects_per_cm3_that_lower_it_by": {"a tenth": 3.3e+18, "half": 7e+19}, "with_1e20_defects_per_cm3": {"fall_at_300_K_percent": 55, "added_thermal_resistivity_at_300_K_m_K_per_kW": 9.3, "conductivity_at_300_K_with_part_of_the_scattering_W_per_m_K": {"the change of mass alone": 72.0, "the change of the bonds alone": 95.2}, "other_conductivities_W_per_m_K": {"at 200 K": {"pure": 203, "with_defects": 85.6}, "at 400 K": {"pure": 99.5, "with_defects": 47.6}, "at 600 K": {"pure": 64.4, "with_defects": 35.0}, "with boundaries that limit free paths to 20 nm, at 300 K": {"pure": 10.7, "with_defects": 8.33}, "with boundaries that limit free paths to 100 nm, at 300 K": {"pure": 30.5, "with_defects": 17.5}, "with boundaries that limit free paths to 1000 nm, at 300 K": {"pure": 75.5, "with_defects": 32.2}}, "below_which_half_of_the_heat_is_carried_by_relaxation_times_at_300_K": {"frequency_THz": {"pure": 2.2}, "free_path_nm": {"pure": 810}}, "mean_scattering_rates_of_phonons_at_300_K_per_ns": {"0.5 THz": {"by_the_defects": 0.013, "by_their_mass_alone": 0.0098, "by_their_bonds_alone": 0.0032, "in_the_pure_crystal": 0.68}, "1 THz": {"by_the_defects": 0.26, "by_their_mass_alone": 0.19, "by_their_bonds_alone": 0.052, "in_the_pure_crystal": 1.9}, "1.5 THz": {"by_the_defects": 2.2, "by_their_mass_alone": 1.3, "by_their_bonds_alone": 0.29, "in_the_pure_crystal": 2.6}, "2 THz": {"by_the_defects": 30, "by_their_mass_alone": 8.7, "by_their_bonds_alone": 1.2, "in_the_pure_crystal": 3.8}, "3 THz": {"by_the_defects": 70, "by_their_mass_alone": 44, "by_their_bonds_alone": 55, "in_the_pure_crystal": 22}, "4 THz": {"by_the_defects": 55, "by_their_mass_alone": 20, "by_their_bonds_alone": 44, "in_the_pure_crystal": 30}}}, "lowest_resonance": {"frequency_THz": 2.3}, "the_guest's_neighbours": [{"to": "4 Ge", "distance_Å": 2.38, "stretching_constant_eV_per_Å2": 9.9}], "Si's_neighbours_in_the_pure_crystal": [{"to": "4 Ge", "distance_Å": 2.4, "stretching_constant_eV_per_Å2": 7.7}], "principal_stiffnesses_against_moving_that_atom_alone_eV_per_Å2": {"Ru": [16.8, 16.8, 16.8], "Si in the pure crystal": [13.5, 13.5, 13.5]}}, "PBEsol": {"mean_conductivity_at_300_K_W_per_m_K": {"pure": 107, "1e17 per cm³": 107, "1e18 per cm³": 104, "1e19 per cm³": 86.7, "1e20 per cm³": 50.6, "1e21 per cm³": 21.8}, "defects_per_cm3_that_lower_it_by": {"a tenth": 3.8e+18, "half": 8.3e+19}, "with_1e20_defects_per_cm3": {"fall_at_300_K_percent": 53, "added_thermal_resistivity_at_300_K_m_K_per_kW": 10, "conductivity_at_300_K_with_part_of_the_scattering_W_per_m_K": {"the change of mass alone": 61.6, "the change of the bonds alone": 76.9}, "other_conductivities_W_per_m_K": {"at 200 K": {"pure": 168, "with_defects": 72.8}, "at 400 K": {"pure": 77.5, "with_defects": 39.9}, "at 600 K": {"pure": 48.1, "with_defects": 28.6}, "with boundaries that limit free paths to 20 nm, at 300 K": {"pure": 9.7, "with_defects": 7.46}, "with boundaries that limit free paths to 100 nm, at 300 K": {"pure": 26.1, "with_defects": 15.2}, "with boundaries that limit free paths to 1000 nm, at 300 K": {"pure": 61.0, "with_defects": 27.7}}, "below_which_half_of_the_heat_is_carried_by_relaxation_times_at_300_K": {"frequency_THz": {"pure": 1.9}, "free_path_nm": {"pure": 840}}, "mean_scattering_rates_of_phonons_at_300_K_per_ns": {"0.5 THz": {"by_the_defects": 0.019, "by_their_mass_alone": 0.013, "by_their_bonds_alone": 0.0057, "in_the_pure_crystal": 0.9}, "1 THz": {"by_the_defects": 0.39, "by_their_mass_alone": 0.25, "by_their_bonds_alone": 0.095, "in_the_pure_crystal": 2.1}, "1.5 THz": {"by_the_defects": 3.8, "by_their_mass_alone": 2.1, "by_their_bonds_alone": 0.56, "in_the_pure_crystal": 2.7}, "2 THz": {"by_the_defects": 100, "by_their_mass_alone": 23, "by_their_bonds_alone": 4.4, "in_the_pure_crystal": 7.5}, "3 THz": {"by_the_defects": 58, "by_their_mass_alone": 26, "by_their_bonds_alone": 55, "in_the_pure_crystal": 34}, "4 THz": {"by_the_defects": 58, "by_their_mass_alone": 19, "by_their_bonds_alone": 52, "in_the_pure_crystal": 35}}}, "lowest_resonance": {"frequency_THz": 2.1}, "the_guest's_neighbours": [{"to": "4 Ge", "distance_Å": 2.37, "stretching_constant_eV_per_Å2": 9.9}], "Si's_neighbours_in_the_pure_crystal": [{"to": "4 Ge", "distance_Å": 2.41, "stretching_constant_eV_per_Å2": 7.2}], "principal_stiffnesses_against_moving_that_atom_alone_eV_per_Å2": {"Ru": [16.6, 16.6, 16.6], "Si in the pure crystal": [12.3, 12.3, 12.3]}}}, "agreement": "At 300 K, 1e20 of these defects per cm³ lower the mean conductivity by 56% in r²SCAN, 55% in HSE06 and 53% in PBEsol. So the methods agree closely on the added resistivity, whose largest value is 1.12 times the smallest. Beside that of the Si that it replaces, the guest's mean stiffness is 30% higher in r²SCAN, 25% higher in HSE06 and 35% higher in PBEsol. In every method the change of mass alone scatters more than that of the bonds. The lowest resonance is at 2.4 THz in r²SCAN, 2.3 THz in HSE06 and 2.1 THz in PBEsol.", "structure": {"host": {"cell_in_Å": {"r²SCAN": {"a": 5.553}, "HSE06": {"a": 5.546}, "PBEsol": {"a": 5.56}}, "sites_in_r²SCAN": [["Ge", "4a", 0.0, 0.0, 0.0], ["Si", "4c", 0.25, 0.25, 0.25]], "starting_structure": "a calculated one from the Materials Project"}, "the_guest's_place_in_r²SCAN_as_fractions_of_the_cell": [0.25, 0.25, 0.25], "nearby_atoms_in_r²SCAN_in_Å_from_the_guest_with_x_along_a_and_y_in_the_plane_of_a_and_b": [["Ru", 0.0, 0.0, 0.0], ["Ge", -1.37, -1.37, -1.37], ["Ge", 1.37, 1.37, -1.37], ["Ge", 1.37, -1.37, 1.37], ["Ge", -1.37, 1.37, 1.37], ["Si", 2.77, 2.77, 0.01], ["Si", -2.77, -2.77, 0.01], ["Si", -2.77, 0.01, -2.77], ["Si", -0.01, 2.77, -2.77], ["Si", 2.77, 0.01, 2.77], ["Si", -0.01, -2.77, 2.77], ["Si", 2.77, -2.77, -0.01], ["Si", 0.01, -2.77, -2.77], ["Si", 2.77, -0.01, -2.77], ["Si", -2.77, 2.77, -0.01], ["Si", -2.77, -0.01, 2.77], ["Si", 0.01, 2.77, 2.77]]}, "notes": {"on all the methods": ["These values are for this defect alone, spread at random, with no clusters or precipitates. The higher concentrations may be far more than the crystal can dissolve.", "Spin–orbit coupling is left out.", "In r²SCAN, the added resistivity at 1e20 per cm³ changes by 1.2% without the finest mesh of wavevectors, by relaxation times, and by 0.44% if the second neighbours' own force constants come from the strain alone.", "In the small supercell, one k-point leaves a force of up to 0.12 eV/Å in r²SCAN on the structure that was relaxed with several. So the defect feels its periodic images strongly there, and the other methods' differences from r²SCAN are less sure.", "The real material's atoms are disordered, which scatters phonons strongly. This ordered model conducts much better, so a defect lowers its conductivity by a larger share.", "The pure crystal's own force constants and scattering rates were calculated once beforehand, in 105 core-hours, which the runs below leave out."], "on r²SCAN": ["Left free, it lost some of the symmetry of r²SCAN's structure in the small supercell, but gained only 1 meV by that. The single k-point lacks that symmetry too and is the likely cause, so it was relaxed again with the symmetry held, and that is the structure used."], "on PBEsol": ["Left free, it lost some of the symmetry of r²SCAN's structure in the small supercell, but gained under 1 meV by that. The single k-point lacks that symmetry too and is the likely cause, so it was relaxed again with the symmetry held, and that is the structure used."]}, "run_times": ["r²SCAN relaxation in VASP, 3 runs (64 to 216 atoms): 209 to 537 s each on 32 vCPUs (AMD EPYC, Intel Xeon).", "r²SCAN relaxation in VASP (64 atoms): 91 s on 16 vCPUs (AMD EPYC).", "r²SCAN force constants in VASP (64 atoms): 561 s on 16 vCPUs (AMD EPYC).", "the change in the force constants, and the supercell's stability, 4 runs: 1 to 2 s each on 4 vCPUs (AMD EPYC, Intel Xeon).", "r²SCAN force constants in VASP, 2 runs (216 atoms): 1,206 to 1,401 s each on 32 vCPUs (AMD EPYC, Intel Xeon).", "the change in the force constants, matched between the supercells, 3 runs: 1 to 2 s each on 4 vCPUs (Intel Xeon).", "the T-matrix, and the Boltzmann equation in phono3py, 3 runs: 275 to 394 s each on 16 vCPUs (Intel Xeon).", "the scattering's phase shifts, for any resonances, 3 runs: 73 to 106 s each on 16 vCPUs (AMD EPYC, Intel Xeon).", "HSE06 relaxation in VASP (64 atoms): 293 s on 16 vCPUs (Intel Xeon).", "HSE06 force constants in VASP (64 atoms): 1,296 s on 16 vCPUs (AMD EPYC).", "PBEsol relaxation in VASP, 2 runs (64 atoms): 46 to 62 s each on 16 vCPUs (AMD EPYC).", "PBEsol force constants in VASP (64 atoms): 182 s on 16 vCPUs (AMD EPYC)."]}